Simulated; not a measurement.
{"material": "amorphous Zn₅₄Ge₂₀Sn₁₈In₈ oxide", "family": "amorphous oxide semiconductors", "design": {"base": "Zn", "second": "In", "second_percent": 8, "third": "Sn", "third_percent": 18, "fourth": "Ge", "fourth_percent": 20}, "nominal_atomic_percent": {"Ge": 8.26, "In": 3.31, "O": 58.68, "Sn": 7.44, "Zn": 22.31}, "method": "One cell of this glass, which learned potentials quenched from the melt and DFT then relaxed. One cell's values scatter about the glass's. Springs kept the hot anions from pairing. So fast a quench leaves more disorder than a real glass has, and the composition may really crystallise or unmix. VASP then calculated the cells in r²SCAN+rVV10 at one k-point, without spin. A cell counts as relaxed if no force is over 0.15 eV/Å. A learned potential proposes how the ions follow a strain or a field, and directions in which it slides are pinned. That can leave one cell's modulus a fifth too high. The moduli are Voigt's averages, an upper bound. Neighbours are counted within 1.32 times the cation's usual distance to its three nearest anions, and their means are over the cations. The mean bond length averages each kind of bond's median. The formation energy is from the elements' crystals and molecules, whose runs had their own cutoff and k-meshes, with no correction. The electrons' responses are plain r²SCAN's. ε∞ is from our DFT code, by perturbation theory on a 3×3×3 mesh, with the cells as VASP had relaxed them. The ions' part of κ is VASP's, with Born charges from a finite field at one k-point. The spectrum is VASP's, of independent electrons on a 3×3×3 mesh, with the empty bands raised by HSE06's shift. Tauc's line is fitted where α is 30,000 to 200,000 per cm, and no gap is given where it ends well below the cells' lowest transitions. The index is at 633 nm, from our DFT code's ε∞, with that spectrum's dispersion.", "check_against_measurements": {"summary": "Against measurements on dense films and bulk glasses of oxides and oxynitrides, this method's mean error, and its root-mean-square error in a change, were: density 1% low and 5% (45 cases); Young's modulus 18% low and 21% (29 cases); index 1% high and 3% (34 cases); dielectric constant κ 3% low and 37% (76 cases); Tauc gap 13% low and 23% (31 cases, and 1 with no value). Over amorphous materials of all sorts, they were 1% high and 2% for 50 bond lengths, and 1% high and 13% for 53 coordination numbers. No formation energy or thermal conductivity was compared. Those cases had ε∞ from VASP's finite field at one k-point, so the index and κ with our DFT code's ε∞ haven't been compared with measurements.", "properties": {"density": {"bar": "met", "least_change_taken_as_resolved": "12%"}, "Young's modulus": {"bar": "missed, with an error in a change of 21% (23% among films), against a bar of 11% and 64% for predicting no change", "least_change_taken_as_resolved": "26%"}, "refractive index": {"bar": "missed, with an error in a change of 4.1% among films, against a bar of 3.5% and 19% for predicting no change", "least_change_taken_as_resolved": "7%"}, "dielectric constant κ": {"bar": "missed, with an error in a change of 37% (45% among films), against a bar of 15% and 90% for predicting no change", "least_change_taken_as_resolved": "57%"}, "mean bond length": {"bar": "missed, with an error in a change of 2.7% among films, against a bar of 2% and 22% for predicting no change", "least_change_taken_as_resolved": "4%"}, "mean coordination number": {"bar": "missed, with an error in a change of 13% (15% among films), against a bar of 10% and 69% for predicting no change", "least_change_taken_as_resolved": "17%"}}}, "atoms_in_the_cell": {"Ge": 8, "In": 4, "O": 58, "Sn": 7, "Zn": 22}, "density_g_per_cm3": 5.776, "youngs_modulus_gpa": 90.985, "mean_coordination": 4.854, "mean_bond_length_angstrom": 1.994, "formation_energy_ev_per_atom": -1.686, "static_dielectric_constant": 15.696, "refractive_index": 2.034, "bulk_modulus_gpa": 97.3, "shear_modulus_gpa": 33.845, "electronic_dielectric_constant": 3.964, "hse06_gap_between_levels_at_gamma_ev": 2.751, "failures": [], "structure_from_the_learned_potential": {"cubic_cell_side_angstrom": 10.728, "positions_angstrom": {"Ge": [[3.191, 1.361, 8.376], [0.924, 7.152, 10.388], [10.401, 8.819, 4.152], [6.264, 2.806, 4.148], [4.843, 5.541, 10.333], [10.391, 5.741, 5.4], [0.353, 2.073, 7.304], [2.644, 9.852, 3.227]], "In": [[9.429, 8.439, 7.17], [5.472, 6.279, 6.986], [7.231, 8.332, 3.776], [8.737, 9.264, 0.828]], "O": [[8.956, 5.063, 9.642], [7.815, 10.391, 10.002], [2.477, 10.478, 8.07], [2.118, 0.807, 2.85], [6.278, 4.582, 0.083], [1.355, 1.418, 5.988], [10.617, 0.805, 8.461], [4.358, 4.906, 5.711], [3.655, 7.631, 7.163], [10.178, 3.58, 7.53], [6.712, 10.327, 4.469], [8.327, 10.307, 7.324], [3.297, 9.961, 4.857], [10.044, 10.646, 4.23], [8.813, 8.696, 5.183], [4.809, 1.716, 4.36], [2.382, 3.307, 4.255], [7.483, 2.135, 3.039], [10.547, 2.351, 2.629], [1.218, 5.774, 9.322], [3.527, 6.467, 3.594], [2.559, 2.929, 1.213], [1.336, 5.609, 5.966], [9.271, 8.431, 2.686], [6.959, 4.356, 4.649], [6.985, 2.008, 5.736], [5.199, 6.574, 8.994], [2.234, 0.605, 10.553], [6.431, 6.709, 2.68], [4.151, 1.833, 6.961], [0.648, 8.756, 5.837], [9.519, 1.82, 6.033], [5.587, 10.432, 7.34], [2.148, 8.443, 10.215], [4.366, 6.713, 0.776], [0.146, 8.537, 8.628], [1.912, 2.619, 8.299], [9.572, 4.262, 4.925], [1.208, 8.87, 3.139], [9.97, 7.515, 0.102], [6.834, 9.534, 1.931], [0.262, 2.966, 10.533], [7.389, 7.535, 0.321], [7.556, 7.817, 8.113], [7.039, 4.778, 7.395], [10.513, 10.606, 0.462], [5.034, 9.245, 9.993], [9.627, 6.33, 6.861], [6.079, 7.173, 5.225], [9.039, 5.025, 1.918], [4.572, 1.391, 9.472], [3.786, 4.225, 9.898], [4.83, 1.333, 1.563], [5.084, 3.846, 3.0], [3.682, 9.226, 1.968], [1.281, 6.445, 1.271], [7.62, 2.377, 8.36], [10.544, 6.841, 4.069]], "Sn": [[8.375, 0.242, 5.417], [0.972, 10.1, 9.539], [0.909, 1.577, 1.124], [5.362, 5.686, 4.023], [3.547, 2.42, 2.868], [6.619, 9.469, 8.692], [8.277, 3.497, 6.445]], "Zn": [[6.47, 0.566, 2.433], [3.534, 3.131, 5.813], [9.825, 4.227, 0.421], [7.361, 5.789, 1.289], [10.414, 5.284, 8.32], [1.877, 10.249, 6.199], [1.865, 3.95, 9.953], [2.504, 5.211, 4.496], [9.017, 3.464, 3.122], [5.663, 8.222, 0.975], [8.75, 0.892, 8.844], [2.015, 7.41, 6.391], [10.201, 6.681, 2.106], [7.3, 4.113, 9.209], [3.723, 8.139, 8.981], [0.471, 1.606, 4.267], [8.361, 6.865, 9.588], [5.966, 1.626, 7.696], [2.904, 7.226, 1.959], [4.036, 10.588, 0.375], [5.022, 10.645, 5.482], [4.453, 2.7, 0.174]]}}, "structure_relaxed_by_dft": {"cubic_cell_side_angstrom": 10.68, "positions_angstrom": {"Ge": [[3.219, 1.357, 8.418], [0.916, 7.069, 10.362], [10.383, 8.78, 4.104], [6.194, 2.824, 4.094], [4.801, 5.494, 10.272], [10.349, 5.718, 5.44], [0.395, 2.052, 7.274], [2.666, 9.836, 3.19]], "In": [[9.397, 8.445, 7.126], [5.352, 6.217, 6.952], [7.169, 8.294, 3.781], [8.707, 9.187, 0.815]], "O": [[8.894, 5.027, 9.627], [7.804, 10.364, 9.968], [2.543, 10.412, 8.025], [2.107, 0.829, 2.805], [6.213, 4.451, 0.128], [1.419, 1.453, 5.936], [10.61, 0.699, 8.352], [4.307, 4.844, 5.666], [3.546, 7.47, 7.291], [10.132, 3.539, 7.508], [6.659, 10.311, 4.43], [8.305, 10.3, 7.271], [3.312, 9.935, 4.819], [9.975, 10.604, 4.111], [8.761, 8.658, 5.135], [4.715, 1.778, 4.327], [2.301, 3.393, 4.195], [7.411, 2.141, 2.984], [10.45, 2.318, 2.588], [1.244, 5.68, 9.321], [3.478, 6.455, 3.566], [2.388, 2.971, 1.177], [1.297, 5.603, 6.125], [9.258, 8.313, 2.647], [6.901, 4.377, 4.565], [6.962, 2.017, 5.672], [5.378, 6.493, 8.983], [2.258, 0.616, 10.449], [6.338, 6.716, 2.63], [4.142, 1.864, 6.975], [0.619, 8.798, 5.766], [9.525, 1.808, 5.945], [5.56, 10.386, 7.292], [2.137, 8.376, 10.251], [4.246, 6.698, 0.7], [0.432, 8.396, 8.335], [1.909, 2.591, 8.3], [9.509, 4.266, 4.914], [1.241, 8.833, 3.062], [9.922, 7.581, 10.553], [6.839, 9.486, 1.93], [0.144, 2.84, 10.405], [7.35, 7.474, 0.318], [7.549, 7.836, 8.048], [6.985, 4.743, 7.331], [10.498, 10.491, 0.405], [5.048, 9.211, 9.984], [9.54, 6.314, 6.881], [6.009, 7.148, 5.214], [8.984, 4.985, 1.916], [4.653, 1.376, 9.465], [3.809, 4.139, 9.831], [4.799, 1.395, 1.565], [5.033, 3.873, 2.9], [3.735, 9.218, 1.944], [1.191, 6.377, 1.299], [7.616, 2.365, 8.313], [10.569, 6.799, 4.1]], "Sn": [[8.349, 0.248, 5.352], [1.035, 9.989, 9.457], [0.862, 1.53, 1.088], [5.293, 5.675, 3.983], [3.457, 2.521, 2.789], [6.595, 9.46, 8.658], [8.253, 3.471, 6.421]], "Zn": [[6.394, 0.544, 2.44], [3.401, 3.033, 5.751], [9.758, 4.14, 0.427], [7.325, 5.755, 1.291], [10.374, 5.232, 8.319], [1.914, 10.208, 6.162], [1.877, 3.853, 10.008], [2.488, 5.315, 4.667], [8.951, 3.437, 3.13], [5.623, 8.163, 1.024], [8.769, 0.91, 8.833], [1.727, 7.443, 6.871], [10.138, 6.574, 2.181], [7.251, 4.104, 9.145], [3.77, 8.074, 9.051], [0.447, 1.63, 4.247], [8.262, 6.811, 9.487], [5.964, 1.635, 7.625], [2.819, 7.221, 1.966], [4.062, 10.607, 0.37], [4.991, 10.667, 5.454], [4.855, 2.763, 0.153]]}}, "run_times": ["r²SCAN response to a field in our DFT code, 4 runs (99 to 102 atoms): 27 to 30 s each on one H100."]}